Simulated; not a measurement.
{"formula": "MgCo6As4", "space_group": "P-6m2", "property": "electric field gradients and quadrupole couplings", "method": {"name": "r²SCAN", "program": "dft", "known_error": "In our tests on 74 crystals, none a known magnet or with a U, 83 quadrupole couplings lay typically 10% from the measured ones, but small ones can be far off, and in four salts with nearly degenerate d orbitals Fe's Mössbauer splittings were mostly 1.6 to 3 times too large."}, "notes": ["The gradients are for atoms at rest. Vzz is the tensor's principal value of largest size. A coupling is the size of eQVzz/h, for the isotope's tabulated quadrupole moment Q (Stone, IAEA, INDC(NDS)-0833, 2021). A site's number counts its element's sites in the structure's order.", "The remaining notes are on the crystal's structure and ground state.", "r²SCAN puts the magnetic metals Cr, Fe and Co too low in energy beside many of their compounds, so one that has been made can seem unstable, most of all where that element is among its competing phases.", "r²SCAN can give a metal moments that are too large, or that the real one lacks, and can choose the wrong order."], "caution": "Some of these results are doubtful; see the notes after them.", "values": {"sites": {"Mg": {"Vzz_1e21_V_per_m2": -0.25, "asymmetry": 0.56, "isotope": "25Mg", "quadrupole_coupling_size_MHz": 1.21, "highest_NQR_line_MHz": 0.344}, "Co1": {"Vzz_1e21_V_per_m2": -1.64, "asymmetry": 0.55, "isotope": "59Co", "quadrupole_coupling_size_MHz": 16.7, "highest_NQR_line_MHz": 3.46}, "Co2": {"Vzz_1e21_V_per_m2": 1.64, "asymmetry": 0.9, "isotope": "59Co", "quadrupole_coupling_size_MHz": 16.6, "highest_NQR_line_MHz": 3.25}, "As1": {"Vzz_1e21_V_per_m2": -2.83, "asymmetry": 0.08, "Vzz_axis": "along c", "isotope": "75As", "quadrupole_coupling_size_MHz": 21.3, "highest_NQR_line_MHz": 10.7}, "As2": {"Vzz_1e21_V_per_m2": -8.55, "asymmetry": 0.58, "Vzz_axis": "at right angles to c", "isotope": "75As", "quadrupole_coupling_size_MHz": 64.3, "highest_NQR_line_MHz": 33.9}}}, "structure": {"cell": {"a": 6.817, "c": 3.51}, "sites": [["Mg", "1a", 0, 0, 0], ["Co", "3j", 0.5359, 0.4641, 0], ["Co", "3k", 0.2016, 0.7984, 0.5], ["As", "1c", "1/3", "2/3", 0], ["As", "3k", 0.8176, 0.1824, 0.5]], "relaxed_in": "r²SCAN", "starting_structure": "a calculated one, made by putting other elements into a structure from the Materials Project or the Crystallography Open Database and relaxing it with the learned potential PET-OMat"}, "ground_state": {"method": "r²SCAN", "program": "dft", "energy_above_hull_meV_per_atom": 67, "magnetic_order": "antiferromagnetic"}, "notes_on_the_results": {"notes": ["By Löwdin's projections, As1's p orbital along the axis of Vzz holds 1.29 electrons, and the two across it 1.29 each on average; As2's p orbital along the axis of Vzz holds 1.33 electrons, and the two across it 1.29 each on average. These counts move charge from anions to cations, so they compare only between sites with like neighbours, and to about 0.03 electron. In our tests an imbalance of under 0.2 electron followed the gradient poorly.", "At Mg, Co1 and Co2, a coarser mesh of k-points may change the gradient by up to a quarter, or by 0.04 × 10²¹ V/m² where it is small.", "The gradients are those of the magnetic state, whose order, uneven filling of the orbitals or slight distortion can give a site a gradient or an asymmetry that the structure's symmetry forbids. Where it makes a site's atoms differ, the largest is given. Vzz runs from −8.55 to −6.25 at As2, from −1.64 to −0.62 at Co1 and from −1.11 to +1.64 at Co2. An NQR line leaves out the hyperfine field of that order, which would split it.", "Where the asymmetry is near 1, Vzz's sign and axis say little."]}, "run_times": {"this_property": ["r²SCAN single point with electric field gradients, 2 runs (22 atoms, spin-polarised): 2.3 min (300 k-points) and 3.9 min (672 k-points) on 16 vCPUs (AMD EPYC).", "r²SCAN single point (22 atoms, 448 k-points, spin-polarised): 3.5 min on 16 vCPUs (AMD EPYC).", "Together these used 2.6 vCPU-hours."]}}